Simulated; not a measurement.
{"formula": "Ti3WN4", "space_group": "Pm-3m", "property": "thermal expansion", "method": {"name": "harmonic phonons by finite displacements in r²SCAN", "program": "Our DFT code for the forces and phonopy 4.13 for the interpolation, with our own scripts for the force constants and sums", "known_error": "In our tests of r²SCAN, 11 of 136 crystals with a measured structure had an imaginary mode, and in 7 crystals whose lowest mode was at 20i to 73i cm⁻¹, VASP's lay within 9 cm⁻¹ of it."}, "notes": ["The electrons are smeared by 0.15 eV, which weakens any anomaly that comes from the Fermi surface.", "In a metal an imaginary mode can depend on the functional: in our test on a compound without moments, one of about 70i cm⁻¹ in r²SCAN was a real 75 in PBEsol.", "The k-points can move a metal's low modes far: in our tests a denser mesh raised one by half in one metal, and made a large imaginary one real in another.", "The values leave out spin–orbit coupling."], "caution": "Some of these results are doubtful; see the notes after them.", "structure": {"cell": {"a": 4.253}, "sites": [["Ti", "3c", 0, 0.5, 0.5], ["W", "1a", 0, 0, 0], ["N", "1b", 0.5, 0.5, 0.5], ["N", "3d", 0.5, 0, 0]], "relaxed_in": "r²SCAN", "starting_structure": "an ordered model of a disordered alloy, made by putting other elements into a structure from the Materials Project or the Crystallography Open Database and relaxing it with the learned potential PET-OMat"}, "values": {"mean_linear_expansion_at_300_K_1e-6_per_K": null}, "ground_state": {"method": "r²SCAN", "program": "our DFT code", "energy_above_hull_meV_per_atom": 138, "magnetic_order": "none"}, "notes_on_the_results": {"notes": ["No expansion was calculated, since the quasi-harmonic approximation needs every phonon to be real.", "The imaginary modes weren't calculated again with more k-points, although too few can make one where the bands are steep.", "There are imaginary modes at 2 of the 5 wavevectors that were calculated. The lowest calculated mode is 97i cm⁻¹ at Γ. It has 44% of its kinetic energy on W, 43% on Ti and 13% on N. So the crystal, as calculated, would distort at 0 K, unless zero-point motion prevents it. Heat can make such a structure stable, which harmonic phonons can't show."]}, "run_times": {"this_property": ["Our DFT code, r²SCAN single point (8 atoms, 1,024 k-points): 8 s on 4 vCPUs (AMD EPYC).", "Our DFT code, r²SCAN single point, 14 runs: from 15 s (8 atoms, 1,024 k-points) to 71 s (32 atoms, 256 k-points) on 16 vCPUs (AMD EPYC), summing to 8.0 min.", "phonopy, phonon spectrum and thermal properties from given force constants (8 atoms): 1 s on 4 vCPUs (Intel Xeon).", "phonopy, phonon density of states from given force constants (8 atoms): 1 s on 4 vCPUs (AMD EPYC).", "Together these used 2.1 vCPU-hours."]}}